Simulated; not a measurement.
{"formula": "CdZnSe2", "space_group": "Cm", "property": "point defect", "of": {"defect": "Cd on Zn's site", "site": ["Zn", "2a", 0.7485, 0, 0.2447]}, "method": {"name": "HSE06 supercell at one k-point, with the atoms held where r²SCAN+rVV10 left them after a search in PBEsol, and corrected for its size", "program": "VASP 6.6.1, with our DFT code for the band gap and the permittivities, and pydefect 0.10.1 for the correction", "known_error": "This sort of defect wasn't checked systematically, but donors' levels deeper than 0.1 eV were 0.3 eV from measured ones on average, and anion vacancies' 0.5 eV."}, "notes": ["Charges from +2 to −2 were calculated, in a supercell of 48 atoms whose images lie 11.0 Å apart. There, at one mean-value k-point, away from Γ, VASP relaxed 15 defect structures with PBEsol, and then, with r²SCAN+rVV10, the best at each charge that the defect held. A relaxation stops, often at its first step in the second functional, once it is predicted to gain under 4 meV more in the first or 8 meV in the second, and that gain is counted. One that runs out of steps may have up to 50 meV left. The size correction (after Kumagai and Oba) uses a static permittivity of 9.7 to 9.8 by axis. Of two sites it is on the one that is lowest at a charge of 0, by 0.00 eV in PBEsol. Its other charges were started only there, and on another site its levels may differ.", "VASP then ran HSE06 on one of the defect's structures and on the perfect cell, with the atoms held. Those are the states that were stable in r²SCAN or might become so, and the hybrid hasn't tested any other charge. The valence-band top is the perfect cell's highest level, moved by r²SCAN's step from its k-point to the true top, and the gap of 1.8 eV is HSE06's by our DFT code.", "An electron that might trap itself beside it wasn't sought. Only the nearest neighbours are listed, so longer bonds may be left out.", "The remaining notes are on the crystal's structure and ground state.", "The gap in r²SCAN+rVV10 is typically 20 to 30% too narrow, by our tests."], "values": {"host_band_gap_eV": 1.85, "stable_charges": [0], "transition_levels": []}, "structure": {"cell": {"a": 13.726, "b": 4.123, "c": 7.23, "beta": 99.62}, "sites": [["Cd", "2a", 0, 0, 0], ["Cd", "2a", 0.2438, 0, 0.7335], ["Zn", "2a", 0.4926, 0, 0.484], ["Zn", "2a", 0.7485, 0, 0.2447], ["Se", "2a", 0.1949, 0, 0.0709], ["Se", "2a", 0.4381, 0, 0.7878], ["Se", "2a", 0.6731, 0, 0.5285], ["Se", "2a", 0.9295, 0, 0.3179]], "relaxed_in": "r²SCAN+rVV10", "starting_structure": "a calculated one from the Alexandria database"}, "ground_state": {"method": "r²SCAN+rVV10", "program": "our DFT code", "energy_above_hull_meV_per_atom": 10, "magnetic_order": "none"}, "notes_on_the_results": {"notes": ["The defect is neutral at every Fermi level, with no level found in the gap. No positive state was found to be stable in the gap. No negative state was found to be stable in the gap.", "Counting from the valence-band top, the study from r²SCAN+rVV10's energies, in the same gap, has no level in the gap.", "At a charge of 0, it has 4 Se at 2.61 Å, where Zn had 4 Se at 2.46 Å.", "The remaining notes are on the crystal's structure and ground state.", "Another structure of this formula, one built by analogy in space group I-42d, lies 5 meV per atom below the crystal."]}, "run_times": {"this_property": ["Our DFT code, r²SCAN single point, 2 runs (8 atoms): 9 s (48 k-points) and 24 s (200 k-points) on 4 vCPUs (AMD EPYC).", "Our DFT code, r²SCAN single point with band energies, 3 runs (8 atoms): from 8 s (48 k-points, bands at 5 k-points) to 26 s (48 k-points, bands at 108 k-points) on 4 vCPUs (AMD EPYC), summing to 51 s.", "Our DFT code, HSE06 single point (8 atoms, 80 k-points): 1.8 min on 16 vCPUs (AMD EPYC).", "Our DFT code, r²SCAN DFPT Γ-point phonons, permittivity and Born charges with their ground state (8 atoms, 128 k-points, 363-point k-mesh for the density and further k-points of its own for the field's response): 2.2 min on 16 vCPUs (AMD EPYC).", "pydefect, finite-size charge corrections, 14 runs: 2 to 3 s each on 4 vCPUs (Intel Xeon), summing to 31 s.", "Its runs, timed or not, include those on the perfect crystal, and the semilocal search for the defect's structures."]}}